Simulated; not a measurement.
{"formula": "SnAs4Te7", "space_group": "P-3m1", "property": "Seebeck coefficient against doping and temperature", "of": {"carriers": "electrons"}, "method": {"name": "Boltzmann equation at a constant relaxation time, on HSE06's bands with spin–orbit coupling, as our own script fitted them to its levels and r²SCAN's", "program": "The DFT code and BoltzTraP2 26.3.1", "known_error": "In our tests on five undoped semimetals at 300 K, it had the wrong sign in two, and missed the measured coefficients by 8 to 79 μV/K, while it gave another, Fe₂VAl, a false gap of about 1 eV. In later tests with the DFT code on ScAs and WSi₂, whose bands overlap by over 1 eV, it had the right signs, and missed their small coefficients by up to 7 μV/K. In our tests on 16 doped crystals with gaps under 1 eV in r²SCAN, it missed 66 measured coefficients by 20 μV/K in the median, and nine in ten by under 70. Our checks add no k-points between the lines that a note describes, so a value can occasionally be off by several times what they show, above all where many bands cross near an edge, as in a supercell."}, "notes": ["Each mass is that of one parabolic band with as many electrons and the same conductivity or Seebeck coefficient. Those are of the electrons alone, and count the undoped crystal's own among them.", "While one sign of carrier conducts, the coefficient depends on how the relaxation time changes with energy, and not on its length. The second set of values has scattering in proportion to the density of states, which in doped crystals missed measurements by more, nearly always falling short, and sometimes had the wrong sign.", "Doping only moves the Fermi level in the static crystal's bands, which is crude at 10²¹ per cm³. Phonon drag and polarons are left out, and whether the crystal can be so doped or so heated isn't calculated.", "The remaining notes are on the crystal's structure and ground state.", "With spin–orbit coupling a gap in r²SCAN+rVV10 is usually too narrow, so it needn't be nearer the real one than the gap without."], "caution": "Some of these results are doubtful; see the notes after them.", "values": {"net_doping_per_cm3": [1e+18, 1e+19, 1e+20, 1e+21], "seebeck_coefficient_microvolt_per_K": {"300 K": [-169, -114, -68, -45], "600 K": [16, -82, -135, -86], "900 K": [-3, -34, -170, null]}, "seebeck_coefficient_with_scattering_by_density_of_states_microvolt_per_K": {"300 K": [-225, -79, 28, -25], "600 K": [-124, -103, 5, -22], "900 K": [-78, -75, -34, -19]}, "seebeck_coefficient_by_axis_microvolt_per_K": {"a": {"300 K": [-198, -113, -63, -42], "600 K": [-25, -104, -129, -80], "900 K": [-33, -61, -168, -109]}, "c": {"300 K": [512, null, -138, null], "600 K": [306, 191, -217, null], "900 K": [null, null, null, null]}}, "conductivity_over_relaxation_time_1e18_per_ohm_m_s": {"300 K": [0.23, 1.4, 6.3, 52], "600 K": [1.4, 1.6, 6.1, 48], "900 K": [3.6, 3.6, 6.3, null]}, "conductivity_over_relaxation_time_by_axis_1e18_per_ohm_m_s": {"a": {"300 K": [0.33, 2.1, 8.8, 68], "600 K": [1.9, 2.3, 8.5, 63], "900 K": [4.6, 4.7, 8.6, 57]}, "c": {"300 K": [0.028, null, 1.2, null], "600 K": [0.52, 0.37, 1.3, null], "900 K": [1.7, 1.6, null, null]}}, "undoped_seebeck_coefficient_microvolt_per_K": {"300 K": 14, "600 K": 30, "900 K": 0}, "undoped_seebeck_coefficient_with_scattering_by_density_of_states_microvolt_per_K": {"300 K": -246, "600 K": -126, "900 K": -78}, "undoped_seebeck_coefficient_by_axis_microvolt_per_K": {"a": {"300 K": -57, "600 K": -12, "900 K": -30}, "c": {"300 K": 520, "600 K": 312, "900 K": null}}, "undoped_conductivity_over_relaxation_time_1e18_per_ohm_m_s": {"300 K": 0.16, "600 K": 1.4, "900 K": 3.6}, "undoped_conductivity_over_relaxation_time_by_axis_1e18_per_ohm_m_s": {"a": {"300 K": 0.21, "600 K": 1.8, "900 K": 4.5}, "c": {"300 K": 0.058, "600 K": 0.54, "900 K": 1.7}}, "undoped_carriers_of_each_sign_per_cm3": {"300 K": 5.9e+17, "600 K": 8.2e+18, "900 K": 3e+19}, "fermi_level_above_the_conduction_band_bottom_eV": {"300 K": [-0.02, 0.06, 0.21, 0.47], "600 K": [0.0, 0.03, 0.18, 0.45], "900 K": [0.01, 0.03, 0.13, 0.42]}, "conductivity_mass_in_electron_masses": {"300 K": [0.17, 0.2, 0.45, 0.55], "600 K": [0.28, 0.3, 0.46, 0.58], "900 K": [0.42, 0.43, 0.5, null]}, "seebeck_mass_in_electron_masses": {"300 K": [0.21, 0.2, 0.5, 1.5], "600 K": [0.29, 0.3, 0.58, 1.5], "900 K": [0.55, 0.57, 0.76, null]}, "highest_power_factor_over_relaxation_time_1e10_W_per_m_K2_s": {"300 K": 13, "600 K": null, "900 K": null}, "doping_at_that_power_factor_per_cm3": {"300 K": 7e+20, "600 K": null, "900 K": null}, "seebeck_coefficient_at_that_power_factor_microvolt_per_K": {"300 K": -61, "600 K": null, "900 K": null}, "with_a_coefficient_of_at_least_100_microvolt_per_K": {"highest_power_factor_over_relaxation_time_1e10_W_per_m_K2_s": {"300 K": 1.9, "600 K": null}, "doping_at_that_power_factor_per_cm3": {"300 K": 6e+18, "600 K": null}, "seebeck_coefficient_at_that_power_factor_microvolt_per_K": {"300 K": -149, "600 K": null}}, "gap_of_these_bands_eV": 0.14}, "structure": {"cell": {"a": 4.117, "c": 23.395}, "sites": [["Sn", "1a", 0, 0, 0], ["As", "2d", "1/3", "2/3", 0.1635], ["As", "2d", "1/3", "2/3", 0.4225], ["Te", "1b", 0, 0, 0.5], ["Te", "2c", 0, 0, 0.229], ["Te", "2d", "1/3", "2/3", 0.6445], ["Te", "2d", "1/3", "2/3", 0.9154]], "relaxed_in": "r²SCAN+rVV10", "starting_structure": "a calculated one from the Open Quantum Materials Database"}, "ground_state": {"method": "r²SCAN+rVV10", "program": "dft", "energy_above_hull_meV_per_atom": 27, "magnetic_order": "none"}, "notes_on_the_results": {"notes": ["The bands are r²SCAN's, corrected by a fit to HSE06's own levels at 34 k-points. Near the edges the fit misses a point that is left out of it by about 6 meV, on average.", "The bands have a gap of 0.14 eV, against a gap of 0.04 eV in r²SCAN with spin–orbit coupling. A narrow gap or an overlap can change much with the method, and these results with it. HSE06 was made self-consistent on a thin k-mesh, which can widen a narrow gap by about 0.05 eV.", "The sums count the calculated bands' states within 1.2 eV of the band edges, with BoltzTraP2's limit on the Fermi function's argument (fd._FD_XMAX) set to 60. For the second set, our script finds the mean squared velocity at each energy in bins of 0.005 meV, on up to eight randomly shifted k-meshes.", "BoltzTraP2 interpolated the bands from 1,267 k-points that symmetry leaves distinct, and misses further points near the edges by about 1 meV. The crystal's lattice planes lie up to 23.4 Å apart, so each k-point near a band edge was put on a line of 16 across the zone, at right angles to those planes. As a check, the sums were repeated with lines of half as many, and with a Fourier series that is smoother from one line to the next, and on a coarser mesh of the interpolated bands, each time with other random shifts. That changes the given tables of Seebeck coefficients and conductivities by 5% or less, with a coefficient's size taken as at least 86 μV/K and at most 500. Any that it changes by over 5%, or doesn't give, is null, as is an axis's coefficient wherever its conductivity is. So is any mass or power factor that rests on one, or itself changes by over 10%, or whose best doping isn't settled. The values along an axis are null wherever it conducts under 2% as well as the best, since the fit's errors of a few meV can exceed the bands' own dispersion along it.", "The undoped crystal's own electrons and holes change the coefficient by 10 μV/K or more up to 10¹⁸ per cm³ at 300 K, up to 10¹⁹ at 600 K and up to 10²⁰ at 900 K, and the second set's often at heavier doping and lower temperature too. Those values, of which some even have their sign reversed, hang on the gap, and on giving electrons and holes the same relaxation time.", "The undoped values hang on the gap, and the coefficient above all on the assumption that electrons and holes have the same relaxation time. At 300 and 600 K the two sets disagree even in its sign, so the bands alone don't settle it.", "The values without an axis are for grains of all orientations side by side. It can conduct under 5% as well along c as it does at best, so the coefficient there is of little use, and a few carriers of the other sign can set it.", "The highest power factor is sought among the dopings of 10¹⁷ to 10²¹ per cm³ that give the coefficient the carriers' own sign, and leave the Fermi level within 0.5 eV of the gap. At 300 K its coefficient is under 100 μV/K in size, so the carriers' own conduction of heat would leave a poor thermoelectric.", "The remaining notes are on the crystal's structure and ground state.", "In r²SCAN+rVV10, a gap as narrow as this crystal's is often half the real one, or less."]}, "run_times": {"this_property": ["r²SCAN single point, 2 runs (12 atoms): 8 s (36 k-points) and 12 s (144 k-points) on 4 vCPUs (AMD EPYC).", "r²SCAN single point with band energies, 4 runs (12 atoms, 144 k-points): from 13 s (bands at 77 k-points) to 16 s (bands at 52 k-points) on 16 vCPUs (AMD EPYC), summing to 58 s.", "r²SCAN single point with band energies (12 atoms, 144 k-points, bands at 19 k-points): 15 s on 4 vCPUs (AMD EPYC).", "r²SCAN+SOC single point with band energies, 8 runs (12 atoms, 98 k-points): from 18 s (bands at 7 k-points) to 67 s (bands at 79 k-points) on 16 vCPUs (Intel Xeon), summing to 5.6 min.", "Gaussian-process model of a hybrid's correction to the bands, 3 runs: 1 to 2 s each on 4 vCPUs (AMD EPYC), summing to 4 s.", "HSE06+SOC single point with band energies, 4 runs (12 atoms, 16 k-points, light settings): from 79 s to 3.0 min (both of those: bands at 9 k-points) on 32 vCPUs, summing to 10 min.", "r²SCAN+SOC single point with band energies, 14 runs (12 atoms, 98 k-points, bands at 75 k-points): 38 s to 2.1 min each on 16 vCPUs (Intel Xeon), summing to 19 min.", "BoltzTraP2, band interpolation and Boltzmann transport, 4 runs (12 atoms, 13 bands): from 27 s (639 irreducible k-points) to 76 s (1,267 irreducible k-points) on 4 vCPUs (AMD EPYC), summing to 3.9 min.", "Together these used 13 vCPU-hours."]}}